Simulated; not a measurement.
{"formula": "C11H15N3O5", "space_group": "P2_1", "property": "electric field gradients and quadrupole couplings", "method": {"name": "r²SCAN+rVV10", "program": "dft", "known_error": "In our tests on 74 crystals, 83 quadrupole couplings of various elements lay typically 10% from the measured ones, and within 25% four times in five, though small ones can be far off."}, "notes": ["The gradients are for atoms at rest. Vzz is the tensor's principal value of largest size. A coupling is the size of eQVzz/h, for the isotope's tabulated quadrupole moment Q (Stone, IAEA, INDC(NDS)-0833, 2021). A site's number counts its element's sites in the structure's order.", "Our tests had no ²H, and no ¹⁴N in a molecule. Where water or a CH₃, NH₃ or NH₄ group turns, a measured coupling is an average, and can be far smaller.", "The remaining notes are on the crystal's structure and ground state.", "In a crystal of molecules, the gap in r²SCAN+rVV10 was typically 35 to 45% narrower than by G₀W₀ in our tests."], "caution": "Some of these results are doubtful; see the notes after them.", "values": {"sites": {"C1": {"Vzz_1e21_V_per_m2": 3.61, "asymmetry": 0.6}, "C2": {"Vzz_1e21_V_per_m2": -2.28, "asymmetry": 0.32}, "C3": {"Vzz_1e21_V_per_m2": 2.95, "asymmetry": 0.36}, "C4": {"Vzz_1e21_V_per_m2": 3.84, "asymmetry": 0.29}, "C5": {"Vzz_1e21_V_per_m2": 3.61, "asymmetry": 0.24}, "C6": {"Vzz_1e21_V_per_m2": -0.86, "asymmetry": 0.15}, "C7": {"Vzz_1e21_V_per_m2": 3.09, "asymmetry": 0.99}, "C8": {"Vzz_1e21_V_per_m2": -4.1, "asymmetry": 0.99}, "C9": {"Vzz_1e21_V_per_m2": 0.81, "asymmetry": 0.42}, "C10": {"Vzz_1e21_V_per_m2": 5.25, "asymmetry": 0.09}, "C11": {"Vzz_1e21_V_per_m2": 0.76, "asymmetry": 0.14}, "H1": {"Vzz_1e21_V_per_m2": 2.73, "asymmetry": 0.09, "isotope": "2H", "quadrupole_coupling_size_MHz": 0.188, "highest_NQR_line_MHz": 0.146}, "H2": {"Vzz_1e21_V_per_m2": 2.55, "asymmetry": 0.07, "isotope": "2H", "quadrupole_coupling_size_MHz": 0.176, "highest_NQR_line_MHz": 0.135}, "H3": {"Vzz_1e21_V_per_m2": 2.56, "asymmetry": 0.06, "isotope": "2H", "quadrupole_coupling_size_MHz": 0.177, "highest_NQR_line_MHz": 0.135}, "H4": {"Vzz_1e21_V_per_m2": 2.52, "asymmetry": 0.04, "isotope": "2H", "quadrupole_coupling_size_MHz": 0.174, "highest_NQR_line_MHz": 0.132}, "H5": {"Vzz_1e21_V_per_m2": 3.51, "asymmetry": 0.15, "isotope": "2H", "quadrupole_coupling_size_MHz": 0.242, "highest_NQR_line_MHz": 0.191}, "H6": {"Vzz_1e21_V_per_m2": 2.7, "asymmetry": 0.08, "isotope": "2H", "quadrupole_coupling_size_MHz": 0.187, "highest_NQR_line_MHz": 0.144}, "H7": {"Vzz_1e21_V_per_m2": 2.76, "asymmetry": 0.03, "isotope": "2H", "quadrupole_coupling_size_MHz": 0.191, "highest_NQR_line_MHz": 0.145}, "H8": {"Vzz_1e21_V_per_m2": 2.67, "asymmetry": 0.09, "isotope": "2H", "quadrupole_coupling_size_MHz": 0.184, "highest_NQR_line_MHz": 0.143}, "H9": {"Vzz_1e21_V_per_m2": 2.81, "asymmetry": 0.03, "isotope": "2H", "quadrupole_coupling_size_MHz": 0.194, "highest_NQR_line_MHz": 0.147}, "H10": {"Vzz_1e21_V_per_m2": 2.82, "asymmetry": 0.04, "isotope": "2H", "quadrupole_coupling_size_MHz": 0.195, "highest_NQR_line_MHz": 0.148}, "H11": {"Vzz_1e21_V_per_m2": 2.82, "asymmetry": 0.04, "isotope": "2H", "quadrupole_coupling_size_MHz": 0.195, "highest_NQR_line_MHz": 0.148}, "H12": {"Vzz_1e21_V_per_m2": 2.77, "asymmetry": 0.1, "isotope": "2H", "quadrupole_coupling_size_MHz": 0.191, "highest_NQR_line_MHz": 0.148}, "H13": {"Vzz_1e21_V_per_m2": 2.8, "asymmetry": 0.04, "isotope": "2H", "quadrupole_coupling_size_MHz": 0.193, "highest_NQR_line_MHz": 0.147}, "H14": {"Vzz_1e21_V_per_m2": 2.72, "asymmetry": 0.04, "isotope": "2H", "quadrupole_coupling_size_MHz": 0.188, "highest_NQR_line_MHz": 0.143}, "H15": {"Vzz_1e21_V_per_m2": 2.75, "asymmetry": 0.1, "isotope": "2H", "quadrupole_coupling_size_MHz": 0.19, "highest_NQR_line_MHz": 0.147}, "O1": {"Vzz_1e21_V_per_m2": -19.4, "asymmetry": 0.88, "isotope": "17O", "quadrupole_coupling_size_MHz": 12.0, "highest_NQR_line_MHz": 3.24}, "O2": {"Vzz_1e21_V_per_m2": -14.6, "asymmetry": 0.12, "isotope": "17O", "quadrupole_coupling_size_MHz": 9.01, "highest_NQR_line_MHz": 2.7}, "O3": {"Vzz_1e21_V_per_m2": -16.4, "asymmetry": 0.98, "isotope": "17O", "quadrupole_coupling_size_MHz": 10.2, "highest_NQR_line_MHz": 2.7}, "O4": {"Vzz_1e21_V_per_m2": -18.5, "asymmetry": 0.89, "isotope": "17O", "quadrupole_coupling_size_MHz": 11.5, "highest_NQR_line_MHz": 3.09}, "O5": {"Vzz_1e21_V_per_m2": 15.5, "asymmetry": 0.34, "isotope": "17O", "quadrupole_coupling_size_MHz": 9.62, "highest_NQR_line_MHz": 2.82}, "N1": {"Vzz_1e21_V_per_m2": -4.69, "asymmetry": 0.67, "Vzz_axis": "at 89° to its shortest bond (to C)", "isotope": "14N", "quadrupole_coupling_size_MHz": 2.32, "highest_NQR_line_MHz": 2.12}, "N2": {"Vzz_1e21_V_per_m2": -8.52, "asymmetry": 0.88, "Vzz_axis": "at 45° to its shortest bond (to N)", "isotope": "14N", "quadrupole_coupling_size_MHz": 4.21, "highest_NQR_line_MHz": 4.09}, "N3": {"Vzz_1e21_V_per_m2": -9.85, "asymmetry": 0.11, "Vzz_axis": "at 64° to its shortest bond (to N)", "isotope": "14N", "quadrupole_coupling_size_MHz": 4.87, "highest_NQR_line_MHz": 3.79}}}, "structure": {"cell": {"a": 7.991, "b": 7.254, "c": 10.659, "beta": 94.98}, "sites": [["C", "2a", 0.0472, 0, 0.3572], ["C", "2a", 0.024, 0.4633, 0.7745], ["C", "2a", 0.0972, 0.6512, 0.3557], ["C", "2a", 0.1121, 0.6568, 0.2142], ["C", "2a", 0.1471, 0.8347, 0.4156], ["C", "2a", 0.1383, 0.5557, 0.8571], ["C", "2a", 0.2078, 0.7394, 0.8401], ["C", "2a", 0.3326, 0.0706, 0.4077], ["C", "2a", 0.3704, 0.1218, 0.5453], ["C", "2a", 0.3986, 0.9654, 0.9226], ["C", "2a", 0.4627, 0.1401, 0.325], ["H", "2a", 0.067, 0.5299, 0.1691], ["H", "2a", 0.0354, 0.1274, 0.6291], ["H", "2a", 0.0554, 0.5385, 0.5869], ["H", "2a", 0.1348, 0.828, 0.5172], ["H", "2a", 0.1613, 0.392, 0.3833], ["H", "2a", 0.242, 0.6805, 0.1943], ["H", "2a", 0.2858, 0.0509, 0.6042], ["H", "2a", 0.3097, 0.0689, 0.95], ["H", "2a", 0.4289, 0.1003, 0.2273], ["H", "2a", 0.3579, 0.2703, 0.5568], ["H", "2a", 0.4706, 0.2898, 0.3317], ["H", "2a", 0.4296, 0.9916, 0.8267], ["H", "2a", 0.4147, 0.5833, 0.6425], ["H", "2a", 0.4996, 0.0846, 0.5759], ["H", "2a", 0.512, 0.964, 0.9865], ["O", "2a", 0.1688, 0.145, 0.3617], ["O", "2a", 0.1623, 0.8388, 0.7513], ["O", "2a", 0.2008, 0.513, 0.4135], ["O", "2a", 0.3143, 0.8781, 0.3913], ["O", "2a", 0.3253, 0.7843, 0.9314], ["N", "2a", -0.0066, 0.3069, 0.836], ["N", "2a", 0.0832, 0.2995, 0.9493], ["N", "2a", 0.171, 0.4503, 0.9616]], "relaxed_in": "r²SCAN+rVV10", "starting_structure": "a measured one from the Crystallography Open Database"}, "ground_state": {"method": "r²SCAN+rVV10", "program": "dft", "energy_above_hull_meV_per_atom": 264, "magnetic_order": "none"}, "notes_on_the_results": {"notes": ["By Löwdin's projections, N1's p orbital along the axis of Vzz holds 1.42 electrons, and the two across it 1.15 each on average; N2's p orbital along the axis of Vzz holds 1.46 electrons, and the two across it 1.07 each on average; N3's p orbital along the axis of Vzz holds 1.55 electrons, and the two across it 1.08 each on average. These counts move charge from anions to cations, so they compare only between sites with like neighbours, and to about 0.03 electron. In our tests such counts followed large changes of a gradient, but not always those of about 10%.", "Where the asymmetry is near 1, Vzz's sign and axis say little.", "The remaining notes are on the crystal's structure and ground state.", "The crystal's relaxation moved far from the starting structure.", "Its volume ends 5% smaller than in the measured structure from which it began. The calculation leaves out thermal and zero-point expansion."]}, "run_times": {"this_property": ["r²SCAN+rVV10 single point with electric field gradients (68 atoms, 75 k-points): 17 s on 16 vCPUs (AMD EPYC).", "r²SCAN+rVV10 single point (68 atoms, 75 k-points): 81 s on 16 vCPUs (Intel Xeon).", "Together these used 26 vCPU-minutes."]}}